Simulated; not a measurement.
{"formula": "Sr3Rh2Sn4", "space_group": "C2/m", "property": "optical response and colour of a metal", "method": {"name": "r²SCAN", "program": "dft", "known_error": "In our tests on 21 metals, its reflectance near 633 nm missed the measured one by 4 percentage points in the median, but by 19 to 28 in copper, TiN and AuAl₂, and in an earlier test by 38 in VN."}, "notes": ["The spectrum is that of independent particles, without local fields or spin–orbit coupling. The free electrons' damping isn't calculated, but taken as 0.1 eV. The transitions between bands are smeared by 0.1 eV, and their lifetimes, which would smooth peaks and dips, are left out.", "A reflectance is a flat surface's at normal incidence, and the colour is that of its mirror reflection in daylight. They and ε are means over polarisations. The film is free-standing and has that mean ε, and the sunlight is AM1.5G. The sphere is far smaller than the wavelength, and a value for a range is a mean over photon energy.", "The lowest plasmon is taken as the first energy at which ε₁ rises through zero with an ε₂ under 2, or under 5 if that zero is sharp. The strongest peak of energy loss can lie far higher. Over 8 eV ε₁ often grazes zero, so the plasmon can be many eV wide, and another zero could have counted. Its energy hasn't been tested against measurement."], "values": {"unscreened_plasma_energy_of_free_electrons_eV": 2.79, "least_unscreened_plasma_energy_over_polarisations_eV": 2.1, "polarisation_of_plasmon_and_onset": "in the direction in which the crystal conducts best", "lowest_plasmon_eV": 11.77, "interband_onset_eV": null, "reflectance_percent": {"450 nm": 42, "550 nm": 46, "633 nm": 47, "650 nm": 47}, "permittivity_at_633_nm": {"ε1": 0.67, "ε2": 15}, "interband_ε2": {"0.5 eV": 37, "0.75 eV": 28, "1 eV": 23, "1.25 eV": 20, "1.5 eV": 17, "2 eV": 14, "3 eV": 10, "5 eV": 5.7}, "colour_CIELAB": {"L*": 73, "a*": 0, "b*": 5, "C*": 5}, "sunlight_absorbed_by_an_opaque_piece_percent": 50, "daylight_through_a_10_nm_film_percent": 34, "width_of_hyperbolic_range_eV": 0.0, "absorption_of_a_small_sphere_in_water_um2_per_um3": {"400 to 700 nm": 20, "700 to 1350 nm": 6.8}, "mean_interband_ε2_from_800_to_2500_nm": 24}, "structure": {"cell": {"a": 11.924, "b": 4.73, "c": 8.979, "beta": 103.84}, "sites": [["Sr", "2a", 0, 0, 0], ["Sr", "4i", 0.3892, 0, 0.3081], ["Rh", "4i", 0.3011, 0, 0.6245], ["Sn", "4i", 0.1118, 0, 0.4033], ["Sn", "4i", 0.2834, 0, 0.9122]], "relaxed_in": "r²SCAN", "starting_structure": "a calculated one from the Alexandria database"}, "ground_state": {"method": "r²SCAN", "program": "dft", "energy_above_hull_meV_per_atom": 39, "magnetic_order": "none"}, "notes_on_the_results": {"notes": ["The free electrons' plasma energy is 2.79 eV (3.3 at 30° from a, 2.8 along b and 2.1 at 44° from c). The plasmon is given for light polarised in the direction in which the crystal conducts best. That polarisation's ε₁ first rises through zero at 2.05 eV, but with an ε₂ of 9.1 that is too damped to count as a plasmon. The lowest zero that is sharp, or has little loss, is the plasmon at 11.77 eV.", "For light polarised in the direction in which the crystal conducts best, the ε₂ of the transitions between bands is already over 1 at 0.3 eV, the lowest energy that is looked at, so no onset is given. A clear window, in which it stays under 1 just above the plasmon, is looked for only where the plasmon lies under 5 eV.", "At 633 nm, by axis, ε is −2.2 + 12i at 22° from c, −1.7 + 19i along b and 5.9 + 13i at 36° from a. Depending on the polarisation, the reflectance runs from 42 to 54%, a contrast of 12 points.", "The absorption of a small sphere of it in water has no strong, clear peak between 0.5 and 5 eV, but rises to 77 μm² per μm³ by 5 eV. The sphere's plasmon needs ε₁ near −3.5 and a small ε₂.", "From 0.35 eV to 4.93 eV, ε₁ is negative for one polarisation and positive for another, and that is the widest of several such stretches. But to count as hyperbolic it has to be larger in size than ε₂ in both, and no such range is 0.05 eV wide. Within that stretch it comes nearest at 1.32 eV, where ε is −7.9 + 21i at 34° from c and 8.4 + 15i at 48° from a."]}, "run_times": {"this_property": ["r²SCAN single point with independent-particle optics (9 atoms, 240 k-points, 154 bands, k·p interpolation between the k-points): 3.0 min on 4 vCPUs (AMD EPYC)."]}}